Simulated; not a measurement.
{"formula": "Nb9O21(AsO4)", "space_group": "C2", "property": "orbital make-up of the electronic states", "method": {"name": "r²SCAN, with Löwdin's projections of the states", "program": "our DFT code", "known_error": "In our tests on 61 crystals, our DFT code and VASP agreed within 0.05 eV on a centre and 1 point on a share nine times in ten, but another choice of orbitals often changes a share by 10 to 60% of itself, and typically moves a centre by 0.1 eV, or by 0.3 for an early metal's d and 0.7 for a metal's p."}, "notes": ["Our DFT code projects the states on free atoms' orbitals, made orthogonal by Löwdin's method, and our own script averages over energy, so counts and shares are approximate.", "A shell's centre is the mean energy of the middle 80% of its filled states, over all its element's atoms, and its marks are the means around their 10% and 90% points. Its count includes its share of the bonds, so a formally empty shell has one too.", "What a shell has below the lowest energy that is counted, as in the 2s bands of N, O and F, is left out, so its count can be short.", "Energies are from the valence-band top, and states are counted down to −12 eV, or −17 for As 4s. A shell may have gaps between its marks, so its centre is a mean and needn't be a level. Weight in a distant band can pull a mark far out, and the centre too.", "The shares of the highest filled and the lowest empty state are means over any states that are degenerate with them. Those within 0.3 eV can differ, since a flatter band nearby can outweigh that state.", "The rest of the states lies in shells that aren't named, such as most elements' outer s, or in no orbital, as between the atoms. Most metals' empty p shells aren't projected on, so their neighbours' counts and shares take in part of that weight.", "The remaining notes are on the crystal's structure and ground state.", "The gap in r²SCAN is typically 20 to 30% too narrow, by our tests."], "structure": {"cell": {"a": 22.256, "b": 3.829, "c": 15.737, "beta": 135}, "sites": [["Nb", "2a", 0, 0, 0], ["Nb", "4c", 0.1069, 0.9618, 0.3251], ["Nb", "4c", 0.1155, 0.9668, 0.7892], ["Nb", "4c", 0.1737, 0.4522, 0.5582], ["Nb", "4c", 0.2182, 0.9569, 0.1114], ["As", "2b", 0, 0.7094, 0.5], ["O", "2a", 0, 0.4712, 0], ["O", "4c", 0.0115, 0.9663, 0.7307], ["O", "4c", 0.0517, 0.4734, 0.4777], ["O", "4c", 0.0512, 0.9633, 0.1675], ["O", "4c", 0.074, 0.9454, 0.6257], ["O", "4c", 0.1123, 0.4642, 0.3634], ["O", "4c", 0.1163, 0.9632, 0.0651], ["O", "4c", 0.1467, 0.4548, 0.8044], ["O", "4c", 0.1577, 0.9642, 0.5109], ["O", "4c", 0.1757, 0.9472, 0.9579], ["O", "4c", 0.2178, 0.9713, 0.3935], ["O", "4c", 0.2192, 0.4524, 0.7077], ["O", "4c", 0.249, 0.9549, 0.8613]], "relaxed_in": "r²SCAN", "starting_structure": "a calculated one from the Materials Project"}, "values": {"filled_shells": {"Nb 4d": {"electrons_per_atom": 2.5, "centre_eV": -3.64, "lower_mark_eV": -5.2, "upper_mark_eV": -1.8}, "As 4s": {"electrons_per_atom": 0.5, "centre_eV": -8.59, "lower_mark_eV": -8.6, "upper_mark_eV": -7.8}, "As 4p": {"electrons_per_atom": 1.1, "centre_eV": -4.93, "lower_mark_eV": -5.6, "upper_mark_eV": -2.3}, "O 2p": {"electrons_per_atom": 4.8, "centre_eV": -2.35, "lower_mark_eV": -4.8, "upper_mark_eV": -0.6}}, "shares_within_0.3_eV_of_the_valence_band_top_percent": {"O 2p": 98, "Nb 4d": 1, "the rest": 1}, "shares_within_0.3_eV_of_the_conduction_band_bottom_percent": {"Nb 4d": 91, "O 2p": 7, "the rest": 1}, "shares_of_the_highest_filled_state_percent": {"O 2p": 99, "the rest": 1}, "shares_of_the_lowest_empty_state_percent": {"Nb 4d": 93, "O 2p": 4, "As 4s": 1, "the rest": 2}}, "ground_state": {"method": "r²SCAN", "program": "our DFT code", "energy_above_hull_meV_per_atom": 0, "magnetic_order": "none"}, "run_times": {"this_property": ["Our DFT code, r²SCAN single point with density of states (35 atoms, 7×7×7 k-mesh, 15×15×15 k-mesh for the density of states): 20 min on 16 vCPUs (AMD EPYC)."]}}